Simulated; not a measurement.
{"formula": "YCuSc4S8", "space_group": "R3m", "property": "electronic permittivity and Born charges", "method": {"name": "HSE06 perturbation theory, with the ions held, on the structure from r²SCAN", "program": "dft", "known_error": "In our tests of HSE06 on 19 crystals without moments, the electronic permittivity was typically 2% from the measured one, and at worst 35% too low."}, "notes": ["The indices and the reflectance, at normal incidence, hold well below the gap and above the vibrations, and the polarisability is by Clausius and Mossotti's relation. A single permittivity is a mean over directions, and the single index and the reflectance follow from the mean electronic permittivity. The principal indices are listed lowest first, and the birefringence is their spread.", "Tensors have x along a and y in the plane of a and b, and a Born tensor is that of the atom at its site's listed position, with a row for each direction of the field. An element's sites are numbered in the structure's order.", "The structure's stability wasn't tested in HSE06.", "The remaining notes are on the crystal's structure and ground state.", "r²SCAN puts Cu's and Ag's filled d levels too high, so such a compound's gap is typically 0.6 to 1.1 eV too narrow, and can close."], "caution": "Some of these results are doubtful; see the notes after them.", "values": {"electronic_permittivity": 6.12, "refractive_index": 2.47, "principal_refractive_indices": [2.461, 2.479, 2.479], "birefringence": 0.019, "reflectance_below_the_gap": 0.18, "electronic_polarisability_Å3_per_formula_unit": 46.0, "electronic_permittivity_tensor": [[6.15, 0, 0], [0, 6.15, 0], [0, 0, 6.05]], "born_charges_e": [{"site": "Y", "mean": 3.66, "tensor": [[3.14, 0, 0], [0, 3.14, 0], [0, 0, 4.69]]}, {"site": "Cu", "mean": 1.1, "tensor": [[1.03, 0, 0], [0, 1.03, 0], [0, 0, 1.23]]}, {"site": "Sc1", "mean": 3.61, "tensor": [[3.53, 0, 0], [0, 3.53, 0], [0, 0, 3.78]]}, {"site": "Sc2", "mean": 3.55, "tensor": [[3.97, -0.32, -0.28], [-0.32, 3.6, 0.16], [-0.26, 0.15, 3.08]]}, {"site": "S1", "mean": -2.26, "tensor": [[-2.28, 0, 0], [0, -2.28, 0], [0, 0, -2.22]]}, {"site": "S2", "mean": -2.52, "tensor": [[-2.15, 0, 0], [0, -2.15, 0], [0, 0, -3.27]]}, {"site": "S3", "mean": -2.25, "tensor": [[-2.18, -0.12, 0.12], [-0.12, -2.32, -0.07], [0.02, -0.01, -2.25]]}, {"site": "S4", "mean": -2.49, "tensor": [[-2.86, 0.41, 0.45], [0.41, -2.39, -0.26], [0.44, -0.26, -2.22]]}]}, "structure": {"cell": {"a": 7.514, "c": 18.764}, "sites": [["Y", "3a", 0, 0, 0], ["Cu", "3a", 0, 0, 0.3724], ["Sc", "3a", 0, 0, 0.6245], ["Sc", "9b", 0.1744, 0.8256, 0.8285], ["S", "3a", 0, 0, 0.243], ["S", "3a", 0, 0, 0.7562], ["S", "9b", 0.1652, 0.8348, 0.0855], ["S", "9b", 0.1726, 0.8274, 0.5735]], "relaxed_in": "r²SCAN", "starting_structure": "a calculated one from the Alexandria database"}, "ground_state": {"method": "r²SCAN", "program": "dft", "energy_above_hull_meV_per_atom": 65, "magnetic_order": "none"}, "notes_on_the_results": {"notes": ["Where the gap without exact exchange is narrow or closed, as it is here, HSE06's electronic permittivity can be far off."]}, "run_times": {"this_property": ["HSE06 single point (14 atoms, 3×3×3 k-mesh): 24 s on 16 vCPUs (Intel Xeon).", "HSE06 DFPT permittivity and Born charges with their ground state (14 atoms, 3×3×3 k-mesh, further k-points of its own for the field's response): 2.4 min on 32 vCPUs (Intel Xeon).", "Together these used 84 vCPU-minutes."]}}